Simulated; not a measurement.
{"formula": "KBa2WO6", "space_group": "P2_1/c", "property": "magnetic ground state among collinear orders", "method": {"name": "r²SCAN", "program": "dft", "known_error": "On oxides and halides that come out as metals without a U in our tests, it told rightly whether a magnet has a net moment or is an antiferromagnet in 25 of 44, and gave moments to 32 of 38 that have no magnetic order. Its competing phases and elements may have used any of our builds. Put on one zero, their energies agreed within 0.13 meV per atom in nine of ten, but about one magnetic run in fifty ended in another state."}, "notes": ["The moments are spins alone, and a site's is that within a sphere whose radius is about 0.4 of its atom's shortest bond.", "A label such as O1 counts that element's sites, in the structure's order.", "The values with spin–orbit coupling rest on a further run, with no atom moved and the spins started along c. All the others leave it out.", "Without a U, r²SCAN can turn an insulating oxide or halide with moments into a metal.", "r²SCAN can give a metal moments that are too large, or that the real one lacks, and can choose the wrong order."], "caution": "Some of these results are doubtful; see the notes after them.", "structure": {"cell": {"a": 6.071, "b": 6.402, "c": 10.471, "beta": 124.33}, "sites": [["K", "2a", 0, 0, 0], ["Ba", "4e", 0.2289, 0.0536, 0.744], ["W", "2d", 0.5, 0, 0.5], ["O", "4e", 0.205, 0.1624, 0.4638], ["O", "4e", 0.2823, 0.7492, 0.9405], ["O", "4e", 0.3842, 0.0449, 0.2899]], "relaxed_in": "r²SCAN", "starting_structure": "a calculated one from the Alexandria database"}, "values": {"magnetic_order": "ferromagnetic", "kind_of_order_is_decided_in_this_method": false, "net_moment_μB_per_formula_unit": 1.0, "magnetisation_T": 0.069, "site_moments_μB": {"W": -0.04, "O1": 0.06, "O2": 0.25, "O3": 0.18}, "spin_polarisation_at_fermi_level_percent": -100, "whole_band_gap_of_the_insulating_spin_eV": 4.05, "with_spin_orbit": {"sizes_of_spin_moments_μB": {"O": {"from": 0.06, "to": 0.25}}, "net_spin_moment_μB_per_formula_unit": 1.0}, "without_it_on_the_same_k_points": {"sizes_of_spin_moments_μB": {"O": {"from": 0.06, "to": 0.25}}, "net_spin_moment_μB_per_formula_unit": 1.0}, "list_of_orders": [{"order": "parallel spins", "energy_meV_per_magnetic_atom": 0}, {"order": "spins opposed in none of the O2–O3 pairs at 3.59 Å and all of the O3–O3 pairs at 3.77 Å", "energy_meV_per_magnetic_atom": 1.1}, {"order": "spins opposed in all of the O2–O3 pairs at 3.59 Å and all of the O3–O3 pairs at 3.77 Å", "energy_meV_per_magnetic_atom": 1.4}]}, "ground_state": {"method": "r²SCAN", "program": "dft", "energy_above_hull_meV_per_atom": 101}, "notes_on_the_results": {"notes": ["By their coarse meshes of k-points, the list's energies can be several meV off.", "The polarisation is averaged over about 0.1 eV, and is negative since it favours the minority spin.", "The magnetic order is undecided, since the lowest states are too close to rank with confidence. One of them has opposed spins and no net moment, and the values are for another.", "This is the lowest state found from 53 collinear starts. The list's distances and energies, per magnetic atom, are from rougher runs with fewer k-points, on the structure relaxed from parallel spins. With the full k-points, and relaxed only where that promised a gain, the best other state lies 1.1 meV per magnetic atom higher. The list leaves out further states, from +1.6 up. The atoms that count as magnetic here are 2/3 of the O.", "It is a half-metal, with its gap in the majority spin."]}}